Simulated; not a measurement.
{"formula": "Ag2CdGeTe2Se2", "space_group": "C2", "property": "point defect", "of": {"defect": "Cd vacancy"}, "method": {"name": "HSE06 supercell at one k-point, with the atoms held where r²SCAN+rVV10 left them after a search in PBEsol, and corrected for its size", "program": "VASP 6.6.1, with our DFT code for the band gap and the permittivities, and pydefect 0.10.1 for the correction"}, "notes": ["The remaining notes are on the crystal's structure and ground state.", "The ground state's two gaps alone don't show whether spin–orbit coupling has inverted the bands.", "r²SCAN+rVV10 puts Cu's and Ag's filled d levels too high, so such a compound's gap is typically 0.6 to 1.1 eV too narrow, and can close.", "With spin–orbit coupling a gap in r²SCAN+rVV10 is usually too narrow, unless the bands are inverted, so it needn't be nearer the real one than the gap without."], "caution": "Some of these results are doubtful; see the notes after them.", "structure": {"cell": {"a": 13.625, "b": 6.096, "c": 6.067, "beta": 115.02}, "sites": [["Ag", "4c", 0.2481, 0, 0.2837], ["Cd", "2a", 0, 0.5347, 0], ["Ge", "2b", 0, 0.0522, 0.5], ["Te", "4c", 0.1307, 0.7986, 0.8459], ["Se", "4c", 0.114, 0.2608, 0.3693]], "relaxed_in": "r²SCAN+rVV10", "starting_structure": "a calculated one from the Open Quantum Materials Database"}, "values": {"host_band_gap_eV": 0.8, "stable_charges": [0, -1, -2], "transition_levels": [{"charges": "0/-1", "above_valence_band_eV": null, "below_conduction_band_eV": null}, {"charges": "-1/-2", "above_valence_band_eV": null, "below_conduction_band_eV": null}]}, "ground_state": {"method": "r²SCAN+rVV10", "program": "our DFT code", "energy_above_hull_meV_per_atom": 34, "magnetic_order": "none"}, "notes_on_the_results": {"notes": ["Charges from +2 to −2 were calculated, in a supercell of 48 atoms whose images lie 11.5 Å apart. There, at one mean-value k-point, away from Γ, VASP relaxed 22 defect structures with PBEsol, and then, with r²SCAN+rVV10, the best at each charge that the defect held. A relaxation stops, often at its first step in the second functional, once it is predicted to gain under 4 meV more in the first or 8 meV in the second, and that gain is counted. One that runs out of steps may have up to 50 meV left. The size correction (after Kumagai and Oba) uses a static permittivity of 11.1 to 12.1 by axis, from our DFT code's perturbation theory with r²SCAN. That functional gives this crystal a direct gap of only 0.35 eV, so the permittivity is a rough one, from a coarse k-mesh that avoids the points of high symmetry.", "VASP then ran HSE06 on three of the defect's structures and on the perfect cell, with the atoms held. Those are the states that were stable in r²SCAN or might become so, and the hybrid hasn't tested any other charge. The valence-band top is the perfect cell's highest level, moved by r²SCAN's step from its k-point to the true top, and the gap of 0.8 eV is HSE06's by our DFT code. These values leave out spin–orbit coupling, which narrows the ground state's gap by 0.11 eV.", "A carrier is widely spread in the hybrid. In so small a cell its exchange with itself and the size correction then make its level too deep, so that isn't settled. In our tests such acceptors came out 0.15 to 0.35 eV deeper than measured.", "As the Fermi level rises through the gap, the defect's charge goes from 0 to −1, then −2. (0/−1) isn't settled, and came out 0.17 eV above the valence-band top and 0.63 eV below the conduction-band bottom. (−1/−2) isn't settled, and came out 0.54 eV above the valence-band top and 0.26 eV below the conduction-band bottom. No positive state was found to be stable in the gap.", "Counting from the valence-band top, the study from r²SCAN+rVV10's energies, in the same gap, has (0/−1) at 0.05 eV; (−1/−2) at 0.33 eV.", "At a charge of −2, its 2 nearest Se (at first 2.70 Å away) move about 0.15 Å inwards, and its 2 nearest Te (at first 2.84 Å away) move about 0.3 Å inwards. At a charge of −1, with one unpaired electron and 42% of the atoms' spin on two Te, its 2 nearest Se (at first 2.70 Å away) move about 0.2 Å inwards, and its 2 nearest Te (at first 2.84 Å away) move about 0.4 Å inwards. At a charge of 0, its 2 nearest Se (at first 2.70 Å away) move about 0.15 Å inwards, and its 2 nearest Te (at first 2.84 Å away) move about 0.5 Å inwards.", "At a charge of 0 and −1 a carrier has a wide orbital, which in so small a cell gains up to 0.10 eV too much by exchange with itself, so it may be bound that much less.", "At a charge of +2 at least one starting structure didn't settle, or rearranged the whole cell, and is left out. At a charge of 0 or above, the vacancy's holes can bond the anions around it in many ways. So further starting structures brought those anions together, or moved one towards the empty site. The most promising new structures, if any, were also relaxed in r²SCAN+rVV10, and count where it finds them clearly lower. A still lower one isn't ruled out. That near the conduction-band bottom, and at so high a charge, (−1/−2) may not lie in the gap at all, given the error of the correction for the cell's size."], "on_the_method": {"known_error": "This sort of defect wasn't checked systematically, but donors' levels deeper than 0.1 eV were 0.3 eV from measured ones on average, and anion vacancies' 0.5 eV."}}, "run_times": {"this_property": ["Our DFT code, r²SCAN single point, 2 runs (8 atoms): 8 s (48 k-points) and 28 s (180 k-points) on 4 vCPUs (Intel Xeon 6975P-C).", "Our DFT code, r²SCAN single point with band energies, 2 runs (8 atoms, 96 k-points): 15 s (bands at 5 k-points) and 68 s (bands at 185 k-points) on 4 vCPUs (Intel Xeon 6975P-C).", "Our DFT code, HSE06 single point with band energies (8 atoms, 75 k-points, bands at 2 k-points): 2.5 min on 16 vCPUs (AMD EPYC).", "Our DFT code, HSE06 single point (8 atoms, 75 k-points): 2.0 min on 16 vCPUs (AMD EPYC).", "Our DFT code, r²SCAN single point with band energies (8 atoms, 75 k-points, bands at 4 k-points): 16 s on 4 vCPUs (AMD EPYC).", "Our DFT code, r²SCAN DFPT permittivity and Born charges with their ground state (8 atoms, 32 k-points): 2.2 min on 16 vCPUs (AMD EPYC).", "Our DFT code, r²SCAN DFPT Γ-point phonons with their ground state (8 atoms, 32 k-points): 26 s on 16 vCPUs (AMD EPYC).", "pydefect, finite-size charge corrections, 18 runs: 2 to 3 s each on 4 vCPUs, summing to 51 s.", "Its runs, timed or not, include those on the perfect crystal, and the semilocal search for the defect's structures."]}}